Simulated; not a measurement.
{"formula": "Ti3Cu2Ga", "space_group": "P4/mmm", "property": "relaxed structure and formation energy", "method": {"name": "r²SCAN", "program": "dft", "known_error": "On alloys and other crystals with few anions or none in our tests, it missed measured formation enthalpies by 0.05 eV per atom and volumes by 1.5% on average. Its competing phases and elements may have used any of our builds. Put on one zero, their energies agreed within 0.13 meV per atom in nine of ten, but about one magnetic run in fifty ended in another state."}, "notes": ["A learned potential took the relaxation's first steps, and DFT finished it. No distortion of lower symmetry was looked for, except any that an order of spins or orbitals brings, so the crystal may be unstable against one.", "The hull is built from a list of measured and predicted phases of these elements, in the same method. Most of those were relaxed by a learned potential and then loosely by DFT, which in a few left the potential's cell as it was.", "In our tests the cohesive energies of 22 transition metals missed by 0.4 eV per atom on average, and a compound carries its elements' errors in proportion.", "The states at the Fermi level are averaged over about 0.1 eV.", "A label such as Ti1 counts that element's sites, in the structure's order.", "The formation energy is relative to ω-Ti (lower in r²SCAN than its usual form), fcc Cu and α-Ga.", "Our list of phases has no other structure of this formula, so none was compared.", "r²SCAN can give a metal moments that are too large, or that the real one lacks, and can choose the wrong order."], "caution": "Some of these results are doubtful; see the notes after them.", "structure": {"cell": {"a": 2.793, "c": 11.297}, "sites": [["Ti", "1a", 0, 0, 0], ["Ti", "2g", 0, 0, 0.3245], ["Cu", "2h", 0.5, 0.5, 0.162], ["Ga", "1d", 0.5, 0.5, 0.5]], "relaxed_in": "r²SCAN", "before_relaxation": {"source": "a calculated one from the Alexandria database", "space_group": "P4/mmm", "cell": {"a": 2.806, "c": 11.295}, "sites": [["Ti", "1a", 0, 0, 0], ["Ti", "2g", 0, 0, 0.3273], ["Cu", "2h", 0.5, 0.5, 0.1631], ["Ga", "1d", 0.5, 0.5, 0.5]]}}, "values": {"formation_energy_eV_per_atom": -0.229, "energy_above_hull_meV_per_atom": 72, "cohesive_energy_eV_per_atom": 4.34, "band_gap_eV": 0.0, "states_at_fermi_level_per_eV_per_atom": 0.6, "unenhanced_sommerfeld_coefficient_mJ_per_K2_per_mol_of_atoms": 1.41, "density_g_per_cm3": 6.41, "volume_Å3_per_atom": 14.69, "magnetic_order": "antiferromagnetic", "kind_of_order_is_decided_in_this_method": false, "net_moment_μB_per_formula_unit": 0.0, "dimensions_of_bonding": 3, "is_polar": false, "nearest_neighbours_Å": {"Ti–Cu": 2.69, "Ga–Ga": 2.79}, "neighbours": {"Ti1": "8 Cu at 2.69 Å and 4 Ti at 2.79 Å [cuboctahedron]", "Ti2": "4 Cu at 2.70 Å, 4 Ti at 2.79 Å and 4 Ga at 2.80 Å [cuboctahedron]", "Cu": "8 Ti (4 at 2.69 and 4 at 2.70 Å) and 4 Cu at 2.79 Å [cuboctahedron]", "Ga": "4 Ga at 2.79 Å and 8 Ti at 2.80 Å [cuboctahedron]"}, "shortest_distances_of_other_pairs_Å": {"Cu–Ga": 3.82}, "lowest_mixture_of_other_formulas": [{"formula": "Ti5Ga3", "space_group": "I4/mcm", "share_of_atoms": 0.444, "formation_energy_eV_per_atom": -0.507, "structure_is_from": "the Materials Project"}, {"formula": "Ti3Cu4", "space_group": "I4/mmm", "share_of_atoms": 0.389, "formation_energy_eV_per_atom": -0.14, "structure_is_from": "the Materials Project"}, {"formula": "TiCu2", "space_group": "Cmcm", "share_of_atoms": 0.167, "formation_energy_eV_per_atom": -0.129, "structure_is_from": "the Materials Project"}], "energy_above_that_mixture_meV_per_atom": 72}, "notes_on_the_results": {"notes": ["The magnetic order is undecided, since the lowest states are too close to rank with confidence."]}, "run_times": {"relaxation_and_ground_state": ["The learned potential PET-MAD, first guess at the structure, which DFT may not use (6 atoms): 11 s on 4 vCPUs (AMD EPYC).", "r²SCAN single point, 12 runs: from 7 s (6 atoms, 484 k-points, light settings) to 42 s (6 atoms, 1,296 k-points, spin-polarised) on 4 vCPUs, summing to 4.4 min.", "r²SCAN single point, 5 runs (12 atoms, spin-polarised): from 10 s to 14 s (both of those: 256 k-points, light settings) on 16 vCPUs (AMD EPYC), summing to 64 s.", "r²SCAN relaxation, 3 runs (spin-polarised): from 12 s (6 atoms, 484 k-points, 6 steps) to 41 s (6 atoms, 1,296 k-points, 4 steps) on 16 vCPUs, summing to 76 s.", "r²SCAN single point, 4 runs (12 atoms, 256 k-points, spin-polarised, light settings): 2.4 to 2.7 min each on 4 vCPUs (AMD EPYC), summing to 10 min.", "r²SCAN single point with band energies (12 atoms, 648 k-points, bands at 147 k-points, spin-polarised): 22 s on 16 vCPUs (AMD EPYC).", "Together these used 1.7 vCPU-hours."]}}